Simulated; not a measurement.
{"formula": "Sr3Ag2", "space_group": "R-3", "property": "phonon-limited electrical resistivity", "method": {"name": "Harmonic phonons and their coupling to the electrons by linear response in r²SCAN, without spin–orbit coupling, and then the Boltzmann equation, whose result our own script scales to the converged plasma energy", "program": "dft", "known_error": "In our tests it gave 0.35 to 1.6 times the measured resistivities of 37 compounds, and typically 0.85 times."}, "notes": ["The mesh of phonons stands for a supercell 13 Å wide. The electrons' smearing of 0.4 eV, with which the phonons were calculated, can hide a weak charge-density wave. For the sums over the Fermi surface, the phonons and their coupling were interpolated onto a much denser mesh.", "The resistivity that is given without an axis is the inverse of the conductivity's mean over directions, the mean free path is a mean too, and the plasma energy a root mean square.", "In our tests on 20 superconductors, λ in r²SCAN was typically 1.5 times the value inferred from experiment."], "caution": "Some of these results are doubtful; see the notes after them.", "values": {"resistivity_300K_microohm_cm": 42, "resistivity_by_axis_300K_microohm_cm": {"a": 50, "c": 31}, "resistivity_rise_300K_percent_per_K": 0.34, "resistivity_77K_microohm_cm": 9.5, "resistivity_of_8nm_wire_along_best_of_three_axes_300K_microohm_cm": 54, "current_weighted_mean_free_path_300K_nm": 7.8, "drude_lifetime_300K_fs": 19, "electronic_thermal_conductivity_by_wiedemann_franz_300K_W_per_m_K": 18, "plasma_energy_eV": 2.5, "plasma_energy_by_axis_eV": {"a": 2.3, "c": 2.8}, "root_mean_square_fermi_speed_1e6_m_per_s": 0.37, "states_of_both_spins_at_fermi_level_per_eV_per_atom": 0.6, "electron_phonon_coupling_lambda": 0.22, "transport_electron_phonon_coupling": 0.22, "phonon_energy_below_which_half_of_the_transport_coupling_lies_meV": 7.3, "phonon_energy_below_which_half_of_the_resistivity_at_77K_lies_meV": 7.0}, "structure": {"cell": {"a": 10.006, "c": 18.578}, "sites": [["Sr", "3a", 0, 0, 0], ["Sr", "6c", 0, 0, 0.2067], ["Sr", "18f", 0.0191, 0.2598, 0.5943], ["Ag", "18f", 0.0259, 0.6006, 0.5618]], "relaxed_in": "r²SCAN", "starting_structure": "a measured one from the Crystallography Open Database"}, "ground_state": {"method": "r²SCAN", "program": "dft", "energy_above_hull_meV_per_atom": 0, "magnetic_order": "none"}, "notes_on_the_results": {"notes": ["The density of states is averaged over much less than 0.1 eV, and a mean over that range differs from it.", "In μΩ cm, the resistivity is 1207 times the transport coupling, λ_tr, over the square of the plasma energy in eV, times 0.99 for how fully 300 K excites the phonons, and times 0.99 for the rest: the current favours the states that scatter least, and the bands change within kT of the Fermi level. The rise with temperature and the value at 77 K are by Ziman's formula, which at 77 K lay 10 to 80% above the full Boltzmann equation in our tests.", "The wire is a square one along c, the best of three directions at right angles, whose walls scatter every electron diffusely. Wires in other directions may differ: in our two tests on cubic metals, they gave up to 7% more in NiAl, and about twice as much in ReO₃.", "The mean free path isn't scaled to the converged plasma energy, and its convergence with the mesh for the Fermi surface wasn't checked. With an eighth of the points on the mesh for the Fermi surface, the resistivity comes out within 1%, and the wire's differs by under 1%. The full mesh's density of states is within 3% of the converged one. The phonons' own mesh wasn't refined. At q = (0, 0, 1.5) and q = (0.5, 0, 0.5) in the reciprocal axes of the cell that is given, where a distortion would double the primitive cell, the phonons are merely interpolated, so an instability there could be missed.", "The remaining notes are on the crystal's structure and ground state.", "Learned potentials relaxed some other structures of this formula and put them higher, and DFT didn't calculate them, so one may still be lower."]}, "run_times": {"this_property": ["r²SCAN single point (15 atoms, 3×3×3 k-mesh): 6 s on 4 vCPUs (AMD EPYC 9R45).", "r²SCAN relaxation, 2 runs (15 atoms, 3 steps): 86 s (175 k-points) and 1.7 min (80 k-points) on 4 vCPUs.", "r²SCAN DFPT electron–phonon coupling with its ground state, Boltzmann resistivity and Eliashberg equations (15 atoms, 108 k-points, 4-point q-mesh, 2,048-point fine k- and q-mesh): 2.3 h on 60 vCPUs (Intel Xeon).", "Together these used 136 vCPU-hours."]}}